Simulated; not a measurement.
{"step": "Si• + HF → Si–F + H", "site": "a dangling bond on Si, backed by two Si and one O", "place": "0.6 Å into the Si from interface 1, the upper (001) face of Si under Al₂O₃", "stack": "Al₂O₃ on Si(001)", "series": ["a molecule that passivates one dangling bond and frees an H atom (at H114, a dangling bond on Si, backed by two Si and one O) in a stack of Al₂O₃ on Si(001), by the molecule", "the step X• + HF → X–F + H (X is the site's own atom), at the dangling bonds in a stack of Al₂O₃ on Si(001)"], "model": "The clean cell has 255 atoms and is 10.9 × 10.9 Å in the plane. It repeats 17 Å of Si and 15 Å of amorphous Al₂O₃, with no vacuum. The cell is a periodic stack of 17 Å of Si(001), at its own r²SCAN lattice in the plane, and 15 Å of amorphous Al₂O₃, of about 3.2 g/cm³. The channel's two faces have 24 Si–O and 4 Si–H bonds, and 2 Si–Si between their own atoms. The film has just enough oxygen to close every shell. The learned potentials NEP89 and PET-MAD melted the film and cooled it over about 110 ps, with restraints that kept the faces' chosen bonds, the layers and a small dipole, and kept it from crystallising. It was chosen from several such quenches for a clean gap and a weak field in the channel, in r²SCAN. r²SCAN made and undid 12 defects in it, to let it settle, and relaxed its atoms and its period. A real interface has many local structures, and this is only one model. The disorder of so small a cell leaves a built-in field of about 0.7 V/nm in the film, in HSE06, which shifts its levels with depth.", "method": "Plane-wave PAW DFT in our DFT code, with waves that fade out about a cutoff of 510 eV and end at 561, the one k-point (¼, ¼, ¼) and 0.01 eV of Gaussian smearing. A model of springs sketched routes for this step, with its possible partners and the sides from which they meet. A learned potential followed those, and proposed 2 routes. The meta-GGA r²SCAN took a single point at each one's top, and relaxed the ends of each, with all atoms free in a fixed lattice. It ran a climbing-image nudged elastic band of five inner images on 2 of them, and the one with about the lowest top is given, with a preference for the named bonds and for low ends. The screened hybrid HSE06 then relaxed that route's ends and band again. The values in the double range-separated hybrid HISS and the long-range corrected hybrid LC-ωPBE are single points on HSE06's structures. The values in r²SCAN+rVV10 and the GGA RPBE are single points on r²SCAN's structures. The periodic images of each stage's fitted dipole are removed by this study's own model of layered dielectrics. Every functional's start, top and end were solved with a search for lower electronic states. This is one step at one site of one model, and another mechanism can be lower. The energies have no vibrations, tunnelling or temperature.", "known_errors": "Against 10 measured activation energies of H₂'s reaction with dangling bonds and of the H's loss, with zero-point terms, HSE06 was 0.35 eV off on average (16% of their size). That missed our marks, but beat predicting no change between like cases. The others' mean misses were: HISS 0.36 eV (17%), r²SCAN 0.39 eV (18%). At the Si and Ge of a channel, its barriers counted from H₂ in the gas were on average 0.33 eV too low (21%), and its energies to free an H atom 0.48 eV too high (18%). Some of the measured barriers count from H₂ dissolved in the oxide, which could move that first error by 0.1 eV (6%) either way. Those are all in Si, SiGe, SiC or SiO₂, and no other material's, passivant's or step's energy was checked. In 162 cases drawn at random, a wider search from another seed found a top over 0.1 eV lower in r²SCAN for 11, by up to 1.05 eV (65% of its barrier). In 124 cases, VASP's r²SCAN barrier on the same structures differed by 0.01 eV on average (0.9%). A site alone was relaxed once from the clean stack's structure, with no search for lower forms. ", "notes": ["In HSE06 and r²SCAN the H that is given off ends bonded to Si90, and not as a free atom."], "conventions": "The reaction energy is the end's less the start's. Each is this route's own local minimum, with the reactants or the products side by side, and their lowest form can lie well under it. Atoms keep their numbers in the clean stack, but for added ones and the site's own H, which follow those, and z runs across the layers. Each near atom is given in one periodic image, so a bond may cross the cell's edge. An IAO charge is an atom's charge in our DFT code's intrinsic atomic orbitals.", "bonds_in_HSE06": {"broken": ["Si82–Si90", "F256–H257"], "formed": ["Si90–H257", "Si103–F256", "Al132–O186", "Al161–O233"]}, "barrier_eV": {"HSE06": 1.58, "HISS": 1.79, "LC-ωPBE": 1.87, "r²SCAN": 1.54, "r²SCAN+rVV10": 1.53, "RPBE": 1.3}, "reverse_barrier_eV": {"HSE06": 1.76, "HISS": 2.0, "LC-ωPBE": 2.12, "r²SCAN": 1.79, "r²SCAN+rVV10": 1.76, "RPBE": 1.47}, "reaction_energy_eV": {"HSE06": -0.19, "HISS": -0.21, "LC-ωPBE": -0.25, "r²SCAN": -0.25, "r²SCAN+rVV10": -0.23, "RPBE": -0.18}, "eV over the neutral dangling bond alone and HF in the gas": {"start": {"HSE06": -0.43, "HISS": -0.51, "LC-ωPBE": -0.48, "r²SCAN": -0.63, "r²SCAN+rVV10": -0.79, "RPBE": 0.0}, "top": {"HSE06": 1.15, "HISS": 1.28, "LC-ωPBE": 1.39, "r²SCAN": 0.91, "r²SCAN+rVV10": 0.74, "RPBE": 1.29}, "end": {"HSE06": -0.61, "HISS": -0.72, "LC-ωPBE": -0.73, "r²SCAN": -0.88, "r²SCAN+rVV10": -1.02, "RPBE": -0.18}}, "eV over the neutral passivated site alone and a free H atom": {"start": {"HSE06": -0.61, "HISS": -0.57, "LC-ωPBE": -0.47, "r²SCAN": -0.72, "r²SCAN+rVV10": -0.81, "RPBE": -0.57}, "top": {"HSE06": 0.96, "HISS": 1.23, "LC-ωPBE": 1.4, "r²SCAN": 0.81, "r²SCAN+rVV10": 0.72, "RPBE": 0.73}, "end": {"HSE06": -0.8, "HISS": -0.78, "LC-ωPBE": -0.73, "r²SCAN": -0.97, "r²SCAN+rVV10": -1.04, "RPBE": -0.74}}, "reaction_energy_between_the_separated_parts_eV": {"HSE06": 0.18, "HISS": 0.06, "LC-ωPBE": -0.01, "r²SCAN": 0.09, "r²SCAN+rVV10": 0.02, "RPBE": 0.56}, "agreement_of_the_functionals": {"spread_of_the_barrier": "0.57 eV, or 36% of HSE06's barrier", "all_give_the_reaction_energy_one_sign": true}, "paths": {"HSE06": {"distance_along_it_angstrom": [0.0, 0.99, 2.16, 3.21, 4.19, 5.03, 5.89], "uncorrected_energy_eV": [0.0, 0.1, 0.62, 1.02, 1.57, -0.02, -0.19], "lengths_angstrom": {"Si82–Si90": [2.38, 2.38, 2.37, 2.38, 2.48, 2.72, 3.04], "Si90–H257": [3.96, 3.97, 3.59, 2.79, 2.37, 1.55, 1.53], "Si103–F256": [3.01, 2.72, 2.89, 2.94, 1.86, 1.6, 1.6], "Al132–O186": [2.38, 2.1, 2.06, 2.06, 2.07, 2.07, 2.04], "Al161–O233": [2.82, 2.83, 2.61, 2.52, 2.52, 2.43, 2.27], "F256–H257": [0.99, 0.99, 0.95, 0.93, 1.1, 2.19, 2.59]}}, "r²SCAN": {"distance_along_it_angstrom": [0.0, 1.08, 1.95, 3.08, 3.98, 4.82, 5.65], "uncorrected_energy_eV": [0.0, 0.14, 0.45, 1.06, 1.53, -0.09, -0.26], "lengths_angstrom": {"Si82–Si90": [2.38, 2.38, 2.37, 2.38, 2.47, 2.68, 2.78], "Si90–H257": [3.97, 3.95, 3.68, 2.76, 2.35, 1.57, 1.55], "Si103–F256": [3.04, 2.74, 2.7, 2.85, 1.9, 1.61, 1.61], "Al132–O186": [2.46, 2.12, 2.09, 2.08, 2.09, 2.09, 2.05], "Al161–O233": [2.82, 2.82, 2.71, 2.54, 2.53, 2.43, 2.24], "F256–H257": [1.0, 0.99, 0.95, 0.93, 1.09, 2.21, 2.74]}}}, "hydrogen's_vibrations_in_r²SCAN": {"moving_atoms_with_all_others_held": ["H257"], "harmonic_modes_per_cm": {"start": [926, 1115, 2444], "top": ["351i", 529, 721], "end": [546, 653, 1801]}, "zero_point_energy_to_add_eV": {"barrier": {"H": -0.201, "D": -0.142}, "reverse_barrier": {"H": -0.109, "D": -0.077}, "reaction_energy": {"H": -0.092, "D": -0.065}}}, "rates": {"about": "Estimates as (kT/h) exp(−barrier/kT), with any zero-point term above, and with no entropy or tunnelling. They are for atoms that already lie as at that end, so the supply of a reactant isn't in them. A barrier under 0.15 eV has none, nor has a path with no top between its ends, or an end that is held or that lies over a dip. The isotope ratio is from the harmonic partition functions of the modes above. An error of 0.1 eV is a factor of 18 at 125 °C, and of 6 at 400 °C.", "forward at 125 °C": {"log10_per_second": {"HSE06": -4.5, "HISS": -7.2, "LC-ωPBE": -8.2, "r²SCAN": -4.0, "r²SCAN+rVV10": -3.9, "RPBE": -1.0}, "spread_in_decades": 7.2, "rate_over_that_with_D_for_every_moving_H": 4.9}, "forward at 400 °C": {"log10_per_second": {"HSE06": 2.8, "HISS": 1.3, "LC-ωPBE": 0.7, "r²SCAN": 3.1, "r²SCAN+rVV10": 3.2, "RPBE": 4.9}, "spread_in_decades": 4.2, "rate_over_that_with_D_for_every_moving_H": 2.5}, "reverse at 125 °C": {"log10_per_second": {"HSE06": -8.0, "HISS": -11.0, "LC-ωPBE": -12.5, "r²SCAN": -8.4, "r²SCAN+rVV10": -8.0, "RPBE": -4.3}, "spread_in_decades": 8.2, "rate_over_that_with_D_for_every_moving_H": 2.6}, "reverse at 400 °C": {"log10_per_second": {"HSE06": 0.8, "HISS": -1.0, "LC-ωPBE": -1.9, "r²SCAN": 0.6, "r²SCAN+rVV10": 0.8, "RPBE": 3.0}, "spread_in_decades": 4.9, "rate_over_that_with_D_for_every_moving_H": 1.8}}, "electrons_in_HSE06": {"gap of Si, eV": 1.13, "start": {"iao_charges": {"F256": -0.53, "H257": 0.43, "Si103": 0.54}, "hirshfeld_spins": {"Si103": 0.52}, "localised orbitals over the valence edge of Si": [{"eV": 0.21, "spin": "up", "filling": 1.0, "largest_shares": {"Si103": 0.39, "Si92": 0.08, "Si93": 0.07}}]}, "top": {"iao_charges": {"F256": -0.4, "H257": 0.28, "Si103": 0.95}, "hirshfeld_spins": {"H257": 0.14, "Si90": 0.1, "F256": 0.08, "Si82": 0.07}, "localised orbitals over the valence edge of Si": [{"eV": 0.89, "spin": "up", "filling": 1.0, "largest_shares": {"H257": 0.2, "Si82": 0.09, "Si90": 0.06, "Si98": 0.06}}]}, "end": {"iao_charges": {"F256": -0.52, "H257": -0.08, "Si103": 1.1}, "hirshfeld_spins": {"Si82": 0.39, "Si90": 0.08, "Si98": 0.06}}}, "ends_in_HSE06": {"start": [{"atom": "F256", "bonds_angstrom": {"H257": 0.988}}, {"atom": "H257", "bonds_angstrom": {"F256": 0.988}}, {"atom": "Si103", "bonds_angstrom": {"O106": 1.657, "Si93": 2.329, "Si92": 2.337}, "bond_angles_degrees": [108.0, 111.7, 114.1]}], "end": [{"atom": "F256", "bonds_angstrom": {"Si103": 1.602}}, {"atom": "H257", "bonds_angstrom": {"Si90": 1.527}}, {"atom": "Si103", "bonds_angstrom": {"F256": 1.602, "O106": 1.645, "Si92": 2.316, "Si93": 2.339}, "bond_angles_degrees": [97.8, 106.2, 106.8, 114.3, 115.2, 116.3]}]}, "near_atoms_in_HSE06_angstrom": {"start": {"H257": [0.5, 0.26, 1.65], "F256": [0.34, -0.37, 0.91], "Si90": [-0.46, -2.15, -1.33], "Si103": [1.21, 2.28, -0.23], "Si98": [-2.4, -1.34, -0.34], "Si93": [2.31, 0.55, -1.34], "Si85": [0.91, -0.77, -2.71], "O109": [-2.48, -1.26, 1.32], "O233": [0.64, 1.13, 2.8], "Si101": [1.05, -3.18, 0.19], "O107": [2.45, -2.29, 0.61], "Si102": [3.44, -0.95, 0.15], "O238": [-2.2, 1.02, 2.78], "Si92": [-0.39, 3.3, -1.6], "O112": [0.65, -3.26, 1.83], "Al219": [-0.78, 0.8, 3.73], "O106": [2.35, 3.32, 0.36], "O183": [2.04, -1.31, 3.37], "Al170": [1.66, 2.46, 3.15], "Al161": [3.21, 0.06, 3.24], "Si82": [-1.68, -3.53, -2.84], "O149": [-0.46, -0.61, 4.73], "O225": [0.84, 3.94, 2.74], "O111": [-0.99, 5.08, 0.91], "Si104": [3.47, 4.52, 0.09], "O186": [-3.09, -0.39, 5.34], "Al132": [-4.24, -1.95, 6.73]}, "top, those over 0.1 Å from the start": {"H257": [0.0, 0.0, 0.0], "F256": [0.03, 1.03, 0.37], "Si90": [-0.41, -1.98, -1.23], "Si103": [1.2, 2.18, -0.51], "Si93": [2.39, 0.47, -1.47], "O233": [0.81, 1.1, 2.89], "O238": [-2.1, 1.02, 2.73], "Al219": [-0.67, 0.79, 3.68], "O106": [2.19, 3.14, 0.39], "Al161": [3.1, 0.12, 3.24], "Si104": [3.33, 4.39, 0.15], "O186": [-3.04, -0.53, 5.48], "Al132": [-4.14, -1.86, 6.61]}, "end, those over 0.1 Å from the start": {"H257": [0.06, -0.6, 0.0], "F256": [0.1, 1.87, 0.79], "Si90": [-0.27, -1.72, -0.98], "Si103": [1.11, 2.31, -0.37], "Si98": [-2.5, -1.42, -0.36], "O233": [0.94, 0.98, 3.01], "O238": [-2.05, 0.96, 2.75], "Si92": [-0.44, 3.37, -1.73], "Al219": [-0.62, 0.73, 3.69], "O106": [2.25, 3.27, 0.32], "O183": [2.03, -1.4, 3.45], "Al161": [3.02, 0.12, 3.27], "Si82": [-1.81, -3.51, -2.91], "O186": [-3.02, -0.57, 5.49], "Al132": [-4.12, -1.87, 6.61]}}, "other_routes_in_r²SCAN": ["Its top lies 0.43 eV under the given one's, and in it Si93–Si103 also breaks."], "run_times": ["r²SCAN relaxation in our DFT code (255 atoms): 63 s on 16 vCPUs (AMD EPYC).", "r²SCAN single point with a search for lower states in our DFT code, 6 runs (254 to 256 atoms): 123 to 310 s each on 16 vCPUs (AMD EPYC, Intel Xeon).", "sketches of the reaction's routes from a model of springs: 3 s on 2 vCPUs (AMD EPYC).", "searches for saddles and their ends with a learned potential, and not DFT (256 atoms): 50 s on one shared H100.", "r²SCAN single point in our DFT code, 2 runs (256 atoms): 67 to 79 s each on 16 vCPUs (AMD EPYC).", "r²SCAN relaxation of a reaction's end in our DFT code, 6 runs (254 to 256 atoms): 119 to 360 s each on 16 vCPUs (AMD EPYC, AMD EPYC 9755, Intel Xeon).", "r²SCAN elastic band in our DFT code, 2 runs (256 atoms): 3,006 to 5,263 s each on 16 vCPUs (AMD EPYC, AMD EPYC 9755).", "HSE06 relaxation in our DFT code (255 atoms): 289 s on 16 vCPUs (AMD EPYC).", "HSE06 single point with a search for lower states in our DFT code (255 atoms): 433 s on 32 vCPUs (AMD EPYC).", "HSE06 relaxation of a reaction's end in our DFT code, 2 runs (256 atoms): 712 to 2,322 s each on 16 vCPUs (AMD EPYC, Intel Xeon).", "HSE06 elastic band in our DFT code (256 atoms): 9,001 s on 32 vCPUs (Intel Xeon).", "HSE06 single point with a search for lower states in our DFT code, 4 runs (255 to 256 atoms): 32 to 49 s each on one H100.", "HSE06 relaxation of a reaction's end in our DFT code (254 atoms): 19 s on one H200.", "HSE06 single point with a search for lower states in our DFT code (254 atoms): 30 s on one H200.", "HSE06 relaxation of a reaction's end in our DFT code (255 atoms): 16 s on one H100.", "HISS single point with a search for lower states in our DFT code, 4 runs (255 to 256 atoms): 48 to 61 s each on one H100.", "HISS single point with a search for lower states in our DFT code (255 atoms): 512 s on 32 vCPUs (AMD EPYC).", "HISS single point with a search for lower states in our DFT code (254 atoms): 47 s on one H200.", "RPBE single point with a search for lower states in our DFT code, 6 runs (254 to 256 atoms): 124 to 305 s each on 16 vCPUs (AMD EPYC, Intel Xeon).", "r²SCAN+rVV10 single point with a search for lower states in our DFT code, 6 runs (254 to 256 atoms): 96 to 409 s each on 16 vCPUs (AMD EPYC, Intel Xeon).", "LC-ωPBE single point with a search for lower states in our DFT code, 4 runs (255 to 256 atoms): 69 to 152 s each on one H100.", "LC-ωPBE single point with a search for lower states in our DFT code, 2 runs (254 to 255 atoms): 66 to 71 s each on one H200.", "r²SCAN displacements of hydrogen in our DFT code, 3 runs (256 atoms): 268 to 302 s each on 16 vCPUs (AMD EPYC)."]}